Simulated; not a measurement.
{"molecule": "FeH", "what": "The cross section and rate for the ionisation of iron monohydride by electrons, with its polarisability, in the gas", "formula": "HFe", "about": "Each species is calculated as one molecule in vacuum, in its lowest form found. Molecules are chosen to fill series, and some have never been made.", "series": ["The ions of MH, in the gas", "The ions of FeX, in the gas", "The ions of FeH(CO)ₙ, in the gas"], "method": {"structure": "The lowest form found of the neutral, a quartet, from starts that the learned potential OrbMol-v2 proposed. It was relaxed in ωB97X-D3(BJ), in PySCF.", "cross_section": "The binary-encounter-Bethe (BEB) model of Kim and Rudd (Phys. Rev. A 50, 3954), a formula with no fitted constant, on the binding and kinetic energies of Hartree–Fock orbitals from PySCF 2.15.1. Those are in def2-TZVP. The level with the largest share (40%) of the orbital that ωB97X-D3(BJ)'s ion lacks is moved to ωB97M-V's vertical ionisation energy, as is any that lies above that, and the others keep Hartree–Fock's energies, which are often too deep. The rates depend strongly on those levels, so they're rougher than the peak. It's the total over all the ions that a collision gives, but leaves out excitation followed by autoionisation. Orbitals of like energies are listed together. Atoms beyond Ne have that basis uncontracted, and SBKJC core potentials, after Huo and Kim (Chem. Phys. Lett. 319, 576). Ionisation from those cores is left out.", "on_G₀W₀'s_levels": "The same sum, on ωB97X-D3(BJ)'s orbitals in that basis, with their binding energies from PySCF's G₀W₀ (density-fitted, by analytic continuation), and with no level moved. Each estimates a band of the photoelectron spectrum, without spin–orbit coupling, though beyond about 20 eV a real band often breaks up into satellites. Levels that DFT puts deeper than 40 eV only keep DFT's energies, and are marked so. A level's make-up is Löwdin's, in the free atoms' orbitals. Each spin has levels of its own, which only roughly stand for the ion's multiplets.", "dipole_and_polarisability": "ωB97M-V without its VV10 term, in PySCF, with all electrons in x2c-TZVPPall and diffuse functions. The polarisability is the electronic part alone, from the dipole in small static fields."}, "checks_against_measurements": ["On 1 measured peak cross section of a transition metal's compound, BEB on Hartree–Fock's levels is off by 0.30 Å² (2.0%), but that is too few to judge. BEB on G₀W₀'s levels is off by 9.7%.", "The rates, and the cross sections away from the peak, aren't checked.", "On 23 measured first photoelectron bands of transition metals' compounds (mostly closed shells), G₀W₀ is off by a mean of 0.25 eV (2.6%) and at most 0.7 eV, which passes the limit of 5% that was set beforehand. Their deeper levels aren't checked.", "On 16 measured polarisabilities (of hydrides, halides, three metallocenes and OsO4), ωB97M-V is off by a mean of 0.31 Å³ (3.6%), which passes the limit of 6% that was set beforehand, as do its trends. It had no case like this one, so this counts as unchecked."], "doubts": ["Some of these results are doubtful; see the notes after them."], "vertical_ionisation_energy_eV": {"ωB97M-V": 7.61, "PBE0-D3(BJ)": 7.46, "r²SCAN-D4": 7.68, "B2GP-PLYP-D3(BJ)": 7.19, "CCSD(T)": 7.39}, "Hartree–Fock_orbitals_[binding_eV,kinetic_eV,electrons]": [[7.2, 18.2, 1, "moved to the ionisation energy"], [10.0, 26.4, 1, "moved to the ionisation energy"], [12.5, 22.7, 1], [13.9, 187.0, 1], [15.5, 191.9, 1], [16.1, 175.3, 1], [16.8, 195.5, 1], [18.0, 197.2, 2], [70.9, 103.3, 2], [72.9, 104.4, 1], [78.3, 104.8, 3], [112.7, 56.2, 1], [118.3, 56.6, 1]], "BEB_cross_section_Å²": {"8 eV": 0.123, "10 eV": 0.775, "12 eV": 1.34, "15 eV": 2.11, "20 eV": 3.11, "30 eV": 4.21, "50 eV": 4.8, "70 eV": 4.76, "100 eV": 4.5, "200 eV": 3.61, "500 eV": 2.25, "1000 eV": 1.42}, "its_peak": {"eV": 56, "Å²": 4.82}, "BEB_rate_coefficient_for_Maxwellian_electrons_m³_per_s": {"kT = 2 eV": {"with_the_methods'_highest_and_lowest_ionisation_energies": [7.1e-16, 9.9e-16]}, "kT = 3 eV": {"with_the_methods'_highest_and_lowest_ionisation_energies": [3.4e-15, 4.4e-15]}, "kT = 5 eV": {"with_the_methods'_highest_and_lowest_ionisation_energies": [1.7e-14]}, "kT = 10 eV": {"with_the_methods'_highest_and_lowest_ionisation_energies": [4.9e-14, 5.6e-14]}}, "on_G₀W₀'s_levels": {"G₀W₀_levels_[binding_eV,kinetic_eV,electrons,make-up]": [[6.8, 81.7, 1, "55% Fe 4s, 44% Fe 3d"], [7.7, 175.6, 1, "100% Fe 3d"], [8.9, 72.3, 1, "37% Fe 4s, 32% H 1s"], [9.9, 187.6, 1, "100% Fe 3d"], [10.6, 40.7, 1, "65% H 1s, 21% Fe 3d"], [10.8, 191.4, 1, "100% Fe 3d"], [11.0, 190.0, 2, "100% Fe 3d"], [11.6, 117.0, 1, "65% Fe 3d, 30% H 1s"], [60.0, 102.3, 3, "100% Fe 3p", "DFT's"], [64.7, 103.9, 3, "100% Fe 3p", "DFT's"], [95.5, 55.6, 1, "100% Fe 3s", "DFT's"], [99.8, 56.1, 1, "100% Fe 3s", "DFT's"]], "BEB_cross_section_Å²": {"8 eV": 0.1, "10 eV": 0.382, "12 eV": 0.84, "15 eV": 1.61, "20 eV": 2.61, "30 eV": 3.81, "50 eV": 4.78, "70 eV": 5.06, "100 eV": 5.11, "200 eV": 4.49, "500 eV": 2.97, "1000 eV": 1.9}, "its_peak": {"eV": 88, "Å²": 5.12}, "BEB_rate_coefficient_for_Maxwellian_electrons_m³_per_s": {"kT = 2 eV": 4.8e-16, "kT = 3 eV": 2.5e-15, "kT = 5 eV": 1.1e-14, "kT = 10 eV": 4.3e-14}, "agreement": "Its first level, at 6.84 eV, is 10% below ωB97M-V's vertical ionisation energy without its spin–orbit shift. Its peak is 6% above that on Hartree–Fock's levels, and its rate at kT = 3 eV is 31% below theirs."}, "in_ωB97M-V": {"dipole_moment_D": 2.85, "mean_polarisability_Å³": 8.41}, "atoms_in_ωB97X-D3(BJ)_Å": "Fe 0.000 0.000 0.000; H -1.013 -1.196 -0.182", "notes_on_the_results": {"doubts": ["Hartree–Fock settled in another electronic state than DFT's, so the sum on its levels is rougher than usual.", "In the reference determinant of CCSD(T), FeH is a mixture of spins (⟨S²⟩ is 4.38, against 3.75 for a pure quartet), which makes CCSD(T) and B2GP-PLYP-D3(BJ) less sure."]}, "run_times": ["ωB97X-D3(BJ) relaxations of a neutral species, with its vibrations, and its single points in four functionals and with spin–orbit coupling, and its ions at that structure, its Hartree–Fock orbitals and its dipole in small fields, in PySCF (2 atoms): 147 s on 4 vCPUs (AMD EPYC).", "ωB97X-D3(BJ) single points of a neutral and its cation, with the neutral's Hartree–Fock orbitals and G0W0 levels, in PySCF (2 atoms): 15 s on 4 vCPUs (AMD EPYC)."]}